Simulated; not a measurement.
{"what": "The passage of one Ir atom through monolayer h-BN with a 21.8° tilt boundary of pentagons and heptagons, with B–B bonds.", "series": ["Metals through monolayer h-BN with a 21.8° tilt boundary of pentagons and heptagons, with B–B bonds (the metal changes)", "Ir through openings in monolayer h-BN (the opening changes)"], "method": "Plane-wave PAW DFT in our DFT code, with a smooth cutoff about 570 eV, Gaussian smearing of 0.01 eV, a dipole correction and a search for lower electronic states at each minimum and top. Structures, and every value that names no other method, are from r²SCAN+rVV10 on Γ alone, at its own lattice constant. The values of HSE06+rVV10, rev-vdW-DF2, RPBE are single points at those structures, and not their own minima or saddles. HSE06's rVV10 has our DFT code's own fitted damping. RPBE has no dispersion. The periodic cell is neutral, with one guest, and the sheet free-standing, with no substrate, metal film or field. Energies are static, with no zero-point or thermal terms, and with collinear spin and no spin–orbit coupling.", "search": "The learned potential PET-MAD-S 1.6 proposed the structures: it dropped the atom on up to ten spots of each face (or of one, where they're alike) and put it at 16 random places in the sheet, all within 2.3 Å of the defect's middle, and relaxed 14 ways through, of which 3 had their minima relaxed in DFT. The minima and tops given here were then relaxed in r²SCAN+rVV10, with every atom free and the cell fixed, the tops by a climbing elastic band. The atom was also dropped into the widest channel in r²SCAN+rVV10 itself. The path is the lowest over all those hops, which may be joined through copies by symmetry. Hops that looked far lower than the highest weren't climbed. No path was tried on which the atom stays behind in place of one of the sheet's, so a lower route may exist.", "lab_check": "The barriers are unchecked, as we found no measured one for a metal's passage through a known opening. Against related measurements, mostly on supported sheets or bulk crystals, r²SCAN+rVV10 missed two of our marks. Taking a top under the free atom's energy plus 0.3 eV as passable, it gave 4 of 5 reported outcomes (3 of them inferred with DFT's help), but not the only one that was blocked, Au at bilayer silica. For K on graphene it gave a binding 46% (0.46 eV) stronger, and a height just over 7% lower, than those on graphite, against marks of 25% and 7%. It met our marks on 6 bond lengths in graphene's holes (1.2% off on average; 4 are EXAFS fits of N-doped carbon powders) and on adatoms' sites and magnetism (5 of 6 right, but not Co's site).", "known_errors": "The search can miss a lower path or minimum. A second one, with other random starts and twice the effort, moved 5 of 58 random cases' barriers by over 0.1 eV: one down by 0.4 eV (53%), and four up by 8 to 14%. Another learned potential led DFT to a barrier over 0.1 eV lower in 2 of 27 (by 4 to 5%), and to such a deeper minimum in 1 of 28 (by 7% of its binding). Cells about twice as large moved 10 barriers by 0.05 eV on average (1.5% of their mean, but 45% of the smallest), and their binding energies by up to 7%, though the cases that depend most on the k-mesh weren't among them. In 4 cases VASP, on the same structures, differed by up to 0.02 eV in the barrier (at most 8%) and up to 0.13 eV in the binding energy (29% of that one).", "definitions": "A minimum counts if the guest has pulled none of the sheet's atoms from its place and lies within 3.1 Å of the defect's axis, or else only where no other was found. A landing is the lowest such one that an atom dropped from that side relaxed into, which can lie within the sheet, or at which the proposed paths stopped at over 0.5 Å from the middle on that side, if the way from there has the same top. A barrier is the path's top over that landing, so it leaves out the energy to get away again afterwards. The binding energy is the free atom's and the empty sheet's, less that of the deepest minimum that counts, which needn't lie on the path. A height is over the sheet's middle plane, as that lies about the atom. The solid metal is fcc Ir.", "empty_sheet": {"cell": "B48N48", "unstrained_lattice_constant_A": 2.499, "faces_are_alike": false, "widest_straight_channel_radius_to_the_nuclei_A": 1.59, "buckling_A": 2.13, "cell_moment_muB": {"r²SCAN+rVV10": 0.0, "HSE06+rVV10": 0.0, "rev-vdW-DF2": 0.0, "RPBE": 0.0}, "highest_filled_and_lowest_empty_level_from_the_upper_vacuum_eV": {"r²SCAN+rVV10": [-5.38, -2.06], "HSE06+rVV10": [-5.95, -1.81]}, "about": "The cell holds two opposed boundaries, 9.7 Å apart, and its sides were relaxed before the guest came. The second has the other element's like bonds, and the levels can be its."}, "free_atom_moment_muB": {"r²SCAN+rVV10": 3.0, "HSE06+rVV10": 3.0, "rev-vdW-DF2": 3.0, "RPBE": 3.0}, "energies": {"barrier_from_above_eV": {"r²SCAN+rVV10": 2.8, "HSE06+rVV10": 2.96, "rev-vdW-DF2": 2.65, "RPBE": 2.66}, "barrier_from_below_eV": {"r²SCAN+rVV10": 2.8, "HSE06+rVV10": 2.96, "rev-vdW-DF2": 2.65, "RPBE": 2.66}, "binding_energy_eV": {"r²SCAN+rVV10": 3.32, "HSE06+rVV10": 3.03, "rev-vdW-DF2": 3.54, "RPBE": 2.92}, "top_over_the_free_atom_eV": {"r²SCAN+rVV10": -0.52, "HSE06+rVV10": -0.07, "rev-vdW-DF2": -0.89, "RPBE": -0.26}, "deepest_minimum_over_the_solid_metal_eV": {"r²SCAN+rVV10": 4.26}, "top_over_the_solid_metal_eV": {"r²SCAN+rVV10": 7.06}, "deepest_minimum_over_an_adatom_on_the_perfect_sheet_eV": {"r²SCAN+rVV10": -2.26, "HSE06+rVV10": -2.13, "rev-vdW-DF2": -2.55, "RPBE": -2.69}, "top_over_an_adatom_on_the_perfect_sheet_eV": {"r²SCAN+rVV10": 0.55, "HSE06+rVV10": 0.83, "rev-vdW-DF2": 0.1, "RPBE": -0.03}}, "agreement": {"barrier_from_above": "The 4 functionals span 0.31 eV (11% of r²SCAN+rVV10's value), and agree on the sign.", "binding_energy": "The 4 functionals span 0.62 eV (19% of r²SCAN+rVV10's value), and agree on the sign.", "top_over_the_free_atom": "The 4 functionals span 0.82 eV (158% of r²SCAN+rVV10's value), and agree on the sign."}, "rates": {"about": "log₁₀ of the passages a second of an atom at the upper landing, by Arrhenius's law with an assumed, and not calculated, attempt frequency of 10¹³ per second. It leaves out getting away on the far side, and the atom's leaving by easier ways.", "at_100_C": {"r²SCAN+rVV10": -24.8, "HSE06+rVV10": -27.0, "rev-vdW-DF2": -22.8, "RPBE": -22.9, "spread_in_decades": 4.2}, "at_400_C": {"r²SCAN+rVV10": -8.0, "HSE06+rVV10": -9.2, "rev-vdW-DF2": -6.8, "RPBE": -6.9, "spread_in_decades": 2.3}}, "landing_from_above": {"height_A": 2.06, "nearest_neighbours_A": {"B": [1.97, 1.97]}, "guest_hirshfeld_moment_muB": 0.94, "guest_bader_charge_e": -0.73, "sheet_bonds_opened": ["B–B from 1.66 to 2.17 Å"], "largest_move_of_a_sheet_atom_A": 0.56, "cell_moment_muB": {"r²SCAN+rVV10": 1.0, "HSE06+rVV10": 1.0, "rev-vdW-DF2": 1.0, "RPBE": 1.0}, "highest_filled_and_lowest_empty_level_from_the_upper_vacuum_eV": {"r²SCAN+rVV10": [-5.14, -3.59], "HSE06+rVV10": [-5.79, -3.03]}}, "landing_from_below": {"height_A": -2.06, "nearest_neighbours_A": {"B": [1.97, 1.97]}, "guest_hirshfeld_moment_muB": 0.94, "guest_bader_charge_e": -0.73, "sheet_bonds_opened": ["B–B from 1.66 to 2.17 Å"], "largest_move_of_a_sheet_atom_A": 2.56, "cell_moment_muB": {"r²SCAN+rVV10": 1.0, "HSE06+rVV10": 1.0, "rev-vdW-DF2": 1.0, "RPBE": 1.0}, "highest_filled_and_lowest_empty_level_from_the_upper_vacuum_eV": {"r²SCAN+rVV10": [-5.29, -3.73], "HSE06+rVV10": [-5.97, -3.21]}}, "top_of_the_path": {"height_A": 0.6, "nearest_neighbours_A": {"N": [1.91], "B": [1.99, 1.99, 2.08, 2.36]}, "guest_hirshfeld_moment_muB": 0.61, "guest_bader_charge_e": -0.31, "sheet_bonds_opened": ["B–B from 1.66 to 2.39 Å", "B–N from 1.52 to 3.05 Å"], "largest_move_of_a_sheet_atom_A": 1.42, "cell_moment_muB": {"r²SCAN+rVV10": 1.0, "HSE06+rVV10": 1.0, "rev-vdW-DF2": 1.0, "RPBE": 1.0}, "highest_filled_and_lowest_empty_level_from_the_upper_vacuum_eV": {"r²SCAN+rVV10": [-5.24, -4.19], "HSE06+rVV10": [-5.77, -3.78]}, "energy_of_bending_the_sheet_alone_eV": 8.0}, "path": {"about": "From above to below, in r²SCAN+rVV10. Energies count from the landing from above, and the images' include the smearing's entropy.", "steps": [{"minimum_eV": 0.0, "height_A": 2.06, "nearest_neighbours_A": {"B": [1.97, 1.97]}}, {"hop": "climbed", "top_eV": 1.39, "images_height_A": [2.06, 1.94, 1.57, 1.42, 1.28, 1.26], "images_eV": [0.0, 0.19, 1.29, 1.39, 1.33, 1.31], "images_cell_moment_muB": [1.0, 1.0, 1.0, 1.0, 1.0, 1.0]}, {"minimum_eV": 1.31, "height_A": 1.26, "nearest_neighbours_A": {"N": [2.0], "B": [2.05, 2.07, 2.11]}}, {"hop": "climbed", "top_eV": 2.8, "images_height_A": [1.26, 0.6, -0.39, -0.82, -1.09], "images_eV": [1.31, 2.8, 2.28, 2.01, 1.94], "images_cell_moment_muB": [1.0, 1.0, 1.0, 1.0, 1.0]}, {"minimum_eV": 1.94, "height_A": -1.09, "nearest_neighbours_A": {"B": [2.01, 2.01, 2.05], "N": [2.05]}}, {"hop": "climbed", "top_eV": 1.99, "images_height_A": [-1.09, -1.33, -1.7, -1.99, -2.09, -2.11], "images_eV": [1.94, 1.99, 1.47, 1.17, 1.02, 1.01], "images_cell_moment_muB": [1.0, 1.0, 1.0, 1.0, 1.0, 1.0]}, {"minimum_eV": 1.01, "height_A": -2.11, "nearest_neighbours_A": {"B": [1.97, 1.97]}}, {"hop": "climbed", "top_eV": "at one of its ends", "images_height_A": [-2.11, -2.11, -2.1, -2.08, -2.07, -2.07, -2.06, -2.06], "images_eV": [1.01, 1.01, 0.98, 0.84, 0.59, 0.35, 0.08, 0.0], "images_cell_moment_muB": [1.0, 1.0, 1.0, 1.0, 1.0, 1.0, 1.0, 1.0]}, {"minimum_eV": 0.0, "height_A": -2.06, "nearest_neighbours_A": {"B": [1.97, 1.97]}}], "crosses_this_far_from_the_axis_A": 0.3, "higher_paths_tops_eV": [2.98, 3.24]}, "structures": {"about": "Cartesian positions in Å, from r²SCAN+rVV10, of the guest and of 24 of the sheet's atoms about its way.", "cell": [[13.252, 0.0, 0.0], [0.0, 19.331, 0.0], [0.0, 0.0, 14.0]], "empty": ["N 2.84 1.18 1.08", "B 0.93 -3.14 0.40", "B 1.44 0.83 1.02", "B 1.44 -0.83 1.02", "N 0.45 -1.79 0.70", "B 3.67 0.00 1.03", "N 2.84 -1.18 1.08", "N 2.35 -3.44 0.35", "B 3.33 -2.42 0.64", "B -0.96 -1.41 0.66", "N -3.78 -1.18 1.08", "B -3.30 -2.42 0.64", "N -1.87 -2.55 0.48", "B -2.95 0.00 1.03", "N -1.51 0.00 0.80", "N -3.78 1.18 1.08", "B -3.30 2.42 0.64", "N 0.00 -4.20 0.11", "B -1.41 -3.88 0.17", "N -1.87 2.55 0.48", "B -1.41 3.88 0.17", "N 0.45 1.79 0.70", "B -0.96 1.41 0.66", "B 0.93 3.14 0.40"], "landing_from_above": ["Ir 0.71 0.00 3.00", "N 2.85 1.20 1.25", "B 0.94 -3.11 0.29", "B 1.42 1.08 1.52", "B 1.42 -1.08 1.52", "N 0.46 -1.79 0.71", "B 3.65 0.00 1.17", "N 2.85 -1.20 1.25", "N 2.36 -3.40 0.27", "B 3.32 -2.38 0.64", "B -0.95 -1.41 0.69", "N -3.78 -1.18 1.14", "B -3.30 -2.40 0.64", "N -1.87 -2.53 0.44", "B -2.95 0.00 1.11", "N -1.49 0.00 0.89", "N -3.78 1.18 1.14", "B -3.30 2.40 0.64", "N 0.00 -4.15 -0.03", "B -1.41 -3.86 0.09", "N -1.87 2.53 0.44", "B -1.41 3.86 0.09", "N 0.46 1.79 0.70", "B -0.95 1.41 0.69", "B 0.94 3.11 0.29"], "landing_from_below": ["Ir 0.71 -0.01 -3.00", "N 2.85 1.20 -1.26", "B 0.94 -3.11 -0.28", "B 1.42 1.08 -1.53", "B 1.42 -1.09 -1.52", "N 0.46 -1.79 -0.70", "B 3.65 0.00 -1.17", "N 2.85 -1.20 -1.25", "N 2.36 -3.40 -0.26", "B 3.32 -2.38 -0.62", "B -0.95 -1.41 -0.69", "N -3.78 -1.18 -1.13", "B -3.30 -2.40 -0.62", "N -1.87 -2.53 -0.43", "B -2.95 0.00 -1.11", "N -1.49 0.00 -0.90", "N -3.78 1.18 -1.15", "B -3.30 2.40 -0.65", "N 0.00 -4.15 0.04", "B -1.41 -3.85 -0.07", "N -1.87 2.53 -0.45", "B -1.41 3.86 -0.10", "N 0.46 1.79 -0.71", "B -0.95 1.41 -0.70", "B 0.94 3.11 -0.30"], "top_of_the_path": ["Ir -0.13 -0.15 1.95", "N 2.75 1.10 1.00", "B 1.11 -3.50 0.85", "B 1.36 0.98 1.30", "B 1.60 -1.31 1.96", "N 0.74 -2.48 1.76", "B 3.63 -0.07 1.09", "N 2.95 -1.30 1.47", "N 2.49 -3.57 0.49", "B 3.41 -2.49 0.81", "B -0.65 -2.07 1.77", "N -3.72 -1.10 1.39", "B -3.20 -2.44 1.16", "N -1.77 -2.84 1.28", "B -3.08 0.24 1.52", "N -1.82 0.74 1.97", "N -3.92 1.28 1.00", "B -3.42 2.54 0.59", "N 0.07 -4.38 0.41", "B -1.33 -4.09 0.65", "N -2.00 2.82 0.66", "B -1.48 4.05 0.15", "N 0.36 2.08 1.21", "B -1.17 1.87 1.30", "B 0.86 3.29 0.59"]}, "run_times": ["relaxation with r²SCAN+rVV10 in our DFT code (2 atoms): 4 s on 8 vCPUs (AMD EPYC).", "starting structures, relaxed by the learned potential PET-MAD-S 1.6 (96 atoms): 117 s on 4 vCPUs (AMD EPYC).", "relaxation with r²SCAN+rVV10 in our DFT code (96 atoms): 33 s on 16 vCPUs (AMD EPYC).", "r²SCAN+rVV10 relaxations in our DFT code, with searches for lower electronic states, 19 runs (96 to 97 atoms): 25 to 1,131 s each on 16 vCPUs (AMD EPYC, Intel Xeon).", "a search for resting places and paths, by the learned potential PET-MAD-S 1.6 (97 atoms): 2,969 s on 8 vCPUs (AMD EPYC).", "r²SCAN+rVV10 climbing elastic band in our DFT code, with a search for lower electronic states at its top, 11 runs (97 atoms): 656 to 3,377 s each on 16 vCPUs (AMD EPYC, Intel Xeon).", "single points in our DFT code, with searches for lower electronic states, by r²SCAN+rVV10, rev-vdW-DF2, RPBE, 5 runs (1 to 97 atoms): 101 to 226 s each on 16 vCPUs (AMD EPYC).", "HSE06+rVV10 single point in our DFT code, started from r²SCAN+rVV10's, with searches for lower electronic states, 5 runs (1 to 97 atoms): 19 to 35 s each on one H200.", "single points in our DFT code, with searches for lower electronic states, by r²SCAN+rVV10 (96 atoms): 125 s on 16 vCPUs (AMD EPYC).", "r²SCAN+rVV10 relaxation of the solid metal in our DFT code (1 atoms): 9 s on 8 vCPUs (AMD EPYC)."]}